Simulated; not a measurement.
{"material": "amorphous Al₆₅Si₃₅ oxynitride with 18% N", "nominal_atomic_percent": {"Al": 25.62, "N": 10.9, "O": 49.67, "Si": 13.8}, "how_its_cells_were_made": "The learned potential PET-MAD-S 1.6 cooled 6 melts of about 101 atoms (starting temperature 3900 to 4300 K) at 85 to 95 K/ps, with its pressure corrected to DFT's, to 45% of their starting temperature, and then to 300 K in a few ps. VASP, in r²SCAN+rVV10 without spin, then relaxed each glass's atoms and volume at 0 K. Springs kept the hot anions from pairing. So fast a quench leaves more disorder than a real glass has, and the composition may really crystallise or unmix.", "cell": "Number 3 of 6. One cell's values scatter about the glass's.", "atoms_in_the_cell": {"Al": 25, "N": 11, "O": 49, "Si": 14}, "structure": {"method": "A learned potential's quench, last relaxed in r²SCAN+rVV10 by our DFT code.", "cubic_cell_side_angstrom": 10.46, "positions_angstrom": {"Al": [[7.31, 2.87, 8.99], [3.5, 6.22, 3.99], [9.72, 9.94, 0.7], [1.24, 5.11, 5.89], [10.12, 1.08, 8.31], [1.71, 0.37, 0.34], [3.02, 6.89, 7.37], [1.09, 5.45, 2.77], [6.07, 3.45, 1.67], [0.93, 10.33, 5.2], [5.72, 6.37, 1.97], [6.08, 5.21, 5.95], [5.01, 8.9, 2.5], [8.37, 5.98, 9.14], [4.42, 9.83, 0.11], [2.54, 9.91, 8.02], [2.04, 8.07, 1.55], [8.54, 0.45, 6.07], [4.08, 9.69, 5.38], [9.18, 9.39, 3.84], [2.63, 1.65, 6.55], [2.07, 3.95, 8.39], [4.67, 1.21, 2.66], [8.02, 7.97, 0.91], [9.16, 6.34, 6.25]], "N": [[8.3, 4.3, 8.35], [9.24, 7.1, 7.94], [9.81, 4.49, 5.89], [8.65, 8.97, 10.01], [7.33, 6.53, 5.74], [3.28, 2.74, 3.44], [5.85, 2.51, 3.4], [6.94, 5.0, 2.03], [2.1, 4.48, 1.6], [9.7, 5.24, 3.05], [1.94, 7.1, 3.15]], "O": [[1.97, 5.43, 7.45], [0.38, 2.9, 3.74], [2.2, 8.28, 7.93], [2.88, 6.83, 5.54], [4.41, 5.77, 1.03], [1.93, 4.79, 4.25], [1.22, 0.55, 7.23], [0.29, 8.83, 4.32], [8.43, 2.93, 3.82], [3.03, 4.6, 9.63], [8.73, 1.82, 9.42], [0.98, 9.48, 1.26], [0.41, 6.74, 5.55], [4.71, 4.92, 4.53], [5.42, 8.63, 5.58], [3.02, 0.01, 9.67], [5.31, 0.13, 1.42], [9.74, 0.43, 4.77], [4.78, 7.22, 3.28], [4.46, 2.81, 1.25], [0.31, 0.44, 9.81], [8.92, 8.92, 2.18], [3.62, 8.83, 1.36], [9.16, 10.04, 7.56], [6.77, 6.69, 9.44], [2.01, 1.2, 4.85], [3.69, 0.18, 6.83], [1.83, 3.25, 6.01], [3.27, 2.64, 7.97], [4.49, 10.22, 3.72], [7.1, 1.07, 5.35], [4.4, 2.5, 5.81], [1.98, 6.82, 0.36], [4.72, 7.1, 7.73], [7.03, 8.55, 7.6], [5.36, 8.98, 9.47], [2.19, 1.66, 1.33], [0.43, 3.22, 8.27], [9.19, 1.99, 6.95], [2.36, 9.14, 5.2], [6.41, 7.98, 1.64], [6.76, 3.66, 5.6], [8.05, 9.08, 5.21], [8.78, 6.27, 0.57], [7.02, 2.62, 0.39], [9.22, 3.68, 0.96], [9.12, 0.99, 1.45], [5.01, 4.64, 7.23], [5.92, 2.29, 8.18]], "Si": [[9.63, 3.93, 4.17], [9.51, 3.57, 7.37], [4.78, 3.07, 7.39], [6.89, 8.14, 5.91], [1.83, 2.84, 4.41], [2.91, 5.5, 0.48], [1.5, 7.74, 4.72], [8.65, 2.21, 0.57], [8.71, 8.64, 8.38], [8.62, 5.04, 1.71], [5.86, 7.75, 8.63], [4.62, 3.28, 4.36], [7.1, 2.47, 4.6], [2.91, 3.04, 1.75]]}}, "density": {"method": "The volume that VASP's r²SCAN+rVV10 gave after the learned potential's quench.", "known_error": "It was 4% from the measured density (root mean square) in 45 oxide glasses and dense films.", "g_per_cm3": 2.91}, "thermal_conductivity": {"method": "Calculated by the harmonic theory of Allen and Feldman, in r²SCAN+rVV10 without spin, by our plane-wave PAW DFT code. That relaxed the cell's atoms again at its volume, to 0.003 eV/Å, and found its force constants by perturbation theory, at 500 eV and Γ. They were interpolated to 4×4×4 wavevectors, with the long-ranged forces of the Born charges. A mode's diffusivity sums its couplings to the others by the heat flux, and we gave that sum's delta function a Gaussian's standard deviation of 1.6 meV, which is four spacings of the lower half of the modes. The modes have Bose–Einstein statistics, and the structure is frozen at every temperature. Anharmonicity, the long free paths of sound waves, any electrons' heat and a film's interfaces are left out.", "known_error": "It usually reads low, and it failed its check on films. For about 55 bulk oxide glasses at room temperature, it gave a median 0.8 of the measured value, and 0.65 to 1.1 for eight in ten. About a quarter of those were measured as diffusivities, which we multiplied by our own heat capacities. For 19 oxide and nitride films the median was 0.8 too, but that range was 0.5 to 1.6, and it predicted the changes between one laboratory's films no better than assuming none. In–Zn and In–Ga–Zn oxides read 0.45 to 0.75, and no oxide of Hf or Zr could be checked. Other temperatures are nearly unchecked, and the cold values can be much lower still, as Si₃N₄'s was at 100 K.", "at_300_k_w_per_m_k": 1.22, "along_x_y_and_z_at_300_k_w_per_m_k": [1.21, 1.36, 1.09], "by_temperature_w_per_m_k": {"100 K": 0.49, "150 K": 0.757, "200 K": 0.959, "250 K": 1.11, "300 K": 1.22, "400 K": 1.37, "500 K": 1.46, "600 K": 1.52}}, "dielectric_response": {"method": "Perturbation theory in r²SCAN+rVV10 by our DFT code, on a shifted 2×2×2 mesh, with the ions' part from the harmonic modes at Γ. One soft mode can dominate that part in a cell.", "known_error": "These weren't themselves checked against measurements. In 356 oxide cells both constants were a median 2% above those of a method in VASP, whose static constant erred by about 25% against measured oxides. That one was 1.6 to 1.8 times too high for five of nine films with much La or Zr, and only 0.4 to 0.6 of the four highest measured constants, those of Nb₂O₅, SrTa₂O₆, LaLuO₃ and a bismuth borate.", "electronic_dielectric_constant": 2.87, "static_dielectric_constant": 8.31, "mean_born_charges_e": {"Al": 2.75, "N": -2.11, "O": -1.82, "Si": 3.13}}, "run_times": ["r²SCAN+rVV10 relaxation, perturbation theory with a field and Allen–Feldman sums in our DFT code (99 atoms): 332 s on 16 vCPUs (AMD EPYC)."]}